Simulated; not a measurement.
{"formula": "Sr4AuBi2Sb2", "space_group": "C2/m", "property": "Mössbauer parameters", "of": {"nucleus": "197Au"}, "method": {"name": "r²SCAN+rVV10", "program": "dft", "known_error": "Those of linear gold(I) were 11 to 38% too small, and those of square-planar gold(III) up to 1.9 mm/s off, most of all where the measured one is near zero."}, "notes": ["Spin–orbit coupling is left out, which can move the gradients at and beside Au, Bi and Sb. In our tests it moved some heavy elements' by next to nothing, and Bi's in Bi₂Se₃ by over half.", "The line was fitted to shifts from −1.47 to +2.45 mm/s, so one outside that range may be further off."], "structure": {"cell": {"a": 13.44, "b": 8.919, "c": 5.235, "beta": 92.76}, "sites": [["Sr", "8j", 0.1328, 0.2441, 0.7429], ["Au", "2a", 0, 0, 0], ["Bi", "4i", 0.437, 0, 0.746], ["Sb", "4i", 0.1766, 0, 0.256]], "relaxed_in": "r²SCAN+rVV10", "starting_structure": "a calculated one from the Alexandria database"}, "values": {"sites": {"Au": {"isomer_shift_mm_per_s": null, "quadrupole_splitting_mm_per_s": -6.34, "Vzz_1e21_V_per_m2": -59.5, "asymmetry": 0.18, "Vzz_axis": "towards a neighbouring Sb"}}}, "ground_state": {"method": "r²SCAN+rVV10", "program": "dft", "energy_above_hull_meV_per_atom": 114, "magnetic_order": "none"}, "notes_on_the_results": {"notes": ["The parameters are for atoms at rest. Velocities are for the γ ray of 77.3 keV. The splitting has the sign of eQVzz, for the ground level's tabulated quadrupole moment Q of +547 mb (Stone, IAEA, INDC(NDS)-0833, 2021).", "At Au the isomer shift comes out as +5.59 mm/s.", "By Löwdin's projections in the DFT code, Au's d orbitals hold 9.68 electrons, and dxy + dx²−y² − (dxz + dyz)/2 − dz² is +0.11, with z along the axis of Vzz. These counts move charge from anions to cations, so they compare only between sites with like neighbours, and to about 0.03 electron. A positive imbalance makes Vzz more positive, but uneven p orbitals, which aren't counted, often outweigh it.", "The isomer shift is against a source in Pt, from the density at the nucleus by a straight line that is fitted to the measured shifts of 12 sites. It misses those by nearly a fifth of their range, so the shift isn't given as a value.", "The remaining notes are on the crystal's structure and ground state.", "Spin–orbit coupling takes the ground state's density of states at the Fermi level from 0.09 to 0.11 per eV per atom."]}, "run_times": {"this_property": ["r²SCAN+rVV10 single point with electric field gradients (9 atoms, 1,300 k-points): 48 s on 16 vCPUs (Intel Xeon).", "r²SCAN+rVV10 single point with electric field gradients on a coarser k-mesh as a check (9 atoms, 588 k-points): 2.8 min on 4 vCPUs (Intel Xeon).", "r²SCAN+rVV10 single point (9 atoms, 288 k-points): 20 s on 16 vCPUs (AMD EPYC).", "Together these used 29 vCPU-minutes."]}}